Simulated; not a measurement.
{"formula": "C3H9F6N3O2V2", "space_group": "P222_1", "property": "vacancy", "of": {"defect": "N vacancy", "charge": 0}, "method": {"name": "r²SCAN+U+rVV10 (U = 1 eV on V) supercell, relaxed in a fixed cell", "program": "dft", "known_error": ""}, "notes": ["Only the neutral defect was calculated, though in a crystal with a gap a charged one may cost less.", "An element's sites are numbered in the order in which the structure lists them.", "The remaining notes are on the crystal's structure and ground state.", "r²SCAN+U+rVV10 can choose the wrong magnetic order, or give one to a crystal that really has none.", "A U can give moments to a compound with one d electron that really has none, as it does the metal SrVO₃, and VO₂, whose ions really pair."], "values": {"formation_energy_with_its_atom_put_in_its_element_eV": null, "element_as": null, "change_of_net_moment_muB": null}, "structure": {"cell": {"a": 3.84, "b": 6.513, "c": 19.643}, "sites": [["V", "4e", 0.4289, 0.4347, 0.0821], ["C", "2c", 0, 0.1993, 0.25], ["C", "4e", 0.1011, 0.1239, 0.7216], ["O", "4e", 0.4337, 0.4825, 0.8417], ["N", "2a", 0.939, 0, 0], ["N", "4e", 0.1598, 0.0782, 0.2948], ["H", "2c", 0, 0.3645, 0.25], ["H", "4e", 0.096, 0.0424, 0.04], ["H", "4e", 0.2133, 0.2481, 0.6927], ["H", "4e", 0.2162, 0.1218, 0.5132], ["H", "4e", 0.3097, 0.1242, 0.3353], ["F", "4e", 0.0701, 0.4121, 0.4331], ["F", "4e", 0.4286, 0.144, 0.096], ["F", "4e", 0.435, 0.3219, 0.9744]], "relaxed_in": "r²SCAN+U+rVV10 (U = 1 eV on V)", "starting_structure": "a measured one from the Crystallography Open Database"}, "ground_state": {"method": "r²SCAN+U+rVV10", "program": "dft", "energy_above_hull_meV_per_atom": 105, "magnetic_order": "antiferromagnetic"}, "notes_on_the_results": {"notes": ["Its energy isn't settled. Of the 248 atoms over 5.0 Å away, it moves 2 by more than the 0.5 Å that is allowed. The largest such move is H's 0.51 Å, so the supercell may be too small for it, or the crystal unstable. In a supercell of 300 atoms that repeats every 13.0 Å, the calculation gave 4.12 eV for the vacancy on N2, against N₂ molecules. The cell's net moment changed by 1.00 μB. A lone vacancy's energy in this crystal may be very different, so nothing here counts as a value. A learned potential (PET-OMat) gave DFT its first guess."]}, "run_times": {"this_property": ["Choice of a supercell: 2 s on 16 vCPUs (AMD EPYC).", "The learned potential PET-OMat, relaxations of a supercell with a vacancy (299 atoms, 2 defect positions): 23 min on 16 vCPUs (AMD EPYC).", "r²SCAN+U+rVV10 relaxation in a fixed cell, 8 runs (3 k-points, spin-polarised): from 4.7 min (300 atoms, 6 steps) to 28 min (299 atoms, 19 steps) on 16 vCPUs, summing to 1.7 h.", "r²SCAN+U+rVV10 single point, 5 runs (spin-polarised): from 32 s (100 atoms, 9 k-points) to 11 min (299 atoms, 8 k-points) on 16 vCPUs, summing to 20 min.", "Together these used 39 vCPU-hours.", "Its runs, timed or not, include those on the perfect crystal, but not any shared ones behind its element's energy."]}}